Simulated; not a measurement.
{"formula": "Si", "space_group": "Fd-3m", "property": "the optical frequencies, with the atoms that move in each", "method": {"name": "lattice dynamics at Γ, starting from the crystal as relaxed in HSE06+D3", "program": "our DFT code", "run_in": "HSE06+D3", "as_run": ["Our DFT code calculated the vibrations at Γ by perturbation theory in HSE06+D3, for the relaxed crystal."], "in_general": "The harmonic frequencies at the zone centre of the primitive cell are calculated in the ground state's own method and magnetic order, for a metal or an insulator. They leave out the longitudinal shift, anharmonicity and the rest of the zone, so they can't show that a crystal is stable. Against 15 or more crystals' measurements, r²SCAN's and HSE06's highest frequency was typically 2 or 3% off, more if soft. Our DFT code gives the force constants, or VASP the forces on displaced atoms, from which our own scripts take them. The scripts impose the crystal's symmetry and the acoustic sum rule, and find the modes."}, "notes": ["Our DFT code calculated the vibrations at Γ by perturbation theory in HSE06+D3, for the relaxed crystal."], "structure": {"origin_choice": 2, "cell": {"a": 5.39}, "sites": [["Si", "8a", 0.125, 0.125, 0.125]], "relaxed_in": "HSE06+D3", "starting_structure": "a measured one from the Crystallography Open Database"}, "values": {"lowest_optical_vibration_at_Γ_in_cm⁻¹": 543, "highest_vibration_at_Γ_without_the_longitudinal_shift_in_cm⁻¹": 543}, "notes_on_the_results": {"notes": ["Optical vibrations at Γ in cm⁻¹: 543 (×3).", "The root mean square of all the frequencies at Γ, with the three acoustic ones as zero, is 384 cm⁻¹."]}, "run_times": {"this_calculation": ["Our DFT code, HSE06+D3 DFPT Γ-point phonons with their ground state (2 atoms, 7×7×7 k-mesh): 11 s on 16 vCPUs (Intel Xeon)."]}}